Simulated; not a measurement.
{"property": "core-level binding energies and their shifts (XPS)", "surface": "amorphous SiO₂ with 4.1 OH per nm²", "species": "HCOOH (formic acid), adsorbed whole. No atom of it is within bonding distance of the surface. It donates 1 hydrogen bond and accepts 2 hydrogen bonds.", "structure_from": "r²SCAN+rVV10 in our DFT code relaxed it, after a search with a learned potential. It's the lowest structure found in which the adsorbate stays whole, and its reactions, which may lead lower, weren't searched for. In that functional it lies at -0.92 eV from the clean slab and the free adsorbate.", "series": ["Core levels after adsorption of the carboxylic acids, RCOOH, on amorphous SiO₂ with 4.1 OH per nm², changing the group R", "Core levels after adsorption of HCOOH on hydroxylated amorphous oxides, changing the oxide", "Core levels after adsorption of HCOOH on hydroxylated SiO₂, changing its form and face", "Core levels after adsorption of HCOOH on the metals, nitrides and oxides that meet in selective deposition, changing the surface", "Core levels after adsorption of HCOOH on amorphous SiO₂, changing how the surface is ended"], "slab": "The slab was cut from a glass that the learned potential PET-MAD-S 1.6 quenched from the melt, and that r²SCAN+rVV10 relaxed to zero stress. Its lower part is held, and the cut bonds there are capped with H or OH. That potential chose which silanols to condense, and annealed the top, and r²SCAN+rVV10 then chose among several forms. Here its cell has 62 O, 29 Si, 14 H and C in all, on 1.45 nm², which makes 0.69 of the added species per nm². This is one patch of 1.5 nm² of one glass, whose sites differ from each other and from other patches'. It has strained small rings, and hollows about 5 Å deep. The clean face is metastable, as a rearranged form of a slab of 101 atoms lies about 1.6 eV lower in r²SCAN+rVV10.", "definition": "A binding energy is the energy that takes one electron out of that atom's core shell, with the other electrons relaxed and the nuclei held, as in the main line of an X-ray photoelectron spectrum (XPS). It counts from the clean face's vacuum level, with the substrate's own lines held where they are on the clean face, as spectra are aligned in practice. A measured spectrum counts from the sample's Fermi level, and so lies several eV lower, so it's the distances between the lines here, the substrate's included, that compare with one. A shift is this line less the other, so that a positive one is a higher binding energy. Its initial-state part is the change in the depth of the shell's Kohn–Sham level without a hole, and its final-state part is the rest, which is negative where the hole is better screened. Satellites, multiplets and vibrations are left out.", "method": "Plane-wave PAW DFT in VASP 6.6.1, in r²SCAN, HSE06 and PBEsol, all on that one structure, with a cutoff of 450 eV, real-space projectors, Gaussian smearing of 0.05 eV, the Γ point, and the Coulomb kernel cut off across the vacuum. The PAW files are O, Si_GW, H and C. Each energy is the difference of two self-consistent total energies, with and without the hole (ΔSCF). The hole is spherical and has no spin, and the rest of the core is frozen. The runs have no spin. The electron leaves the slab. Our own classical correction turns the thin slab, with a hole in every cell, into a thick solid with one hole. It treats the hole as a charge in a layered dielectric (after Komsa and Pasquarello, Phys. Rev. Lett. 110, 095505, 2013), whose permittivity is the slab's own answer to a field in r²SCAN. With a hole the bands' fillings are held, with few or no empty bands, so VASP's warnings of too few bands and of their order are expected. The energy is minimised until a step gains under 3 meV, or for at most 16 steps (twice, if those still gain over 30), in PBEsol from the ground state's orbitals, and then in each other functional from the last one's. That aims at the state which grows out of the ground state, though where the hole pulls an empty level down, electrons can drift into it. Charges are Bader's, from critic2, and count the hole's own. They're only a rough guide to a shift, since a hole makes its atom's basin swell, and the border between two atoms of one element moves easily. So a species' gain of Bader electrons overstates what the hole draws from the slab, most of all where its atom is bonded to the surface. A bond here is a distance within about 0.4 Å of the sum of two covalent radii.", "scale": "The calculation gives only differences, so each functional is made to match one measured line of each element, which no shift depends on: O 1s at 539.9 eV in H2O gas (as given by Ozaki et al., 2016); C 1s at 290.84 eV in CH4 gas (as given by Wang and Chong, 2025); Si 2p3/2 at 107.1 eV in SiH4 gas (our estimate from the 107.3 eV that Ozaki et al., 2016 give for Si 2p, which we take for the doublet's centre).", "known_errors": "Our lab check was on OH, water and small molecules on oxides, half of them on TiO₂. r²SCAN missed 14 measured shifts between two lines of one element in one sample by 0.30 eV on average, or 11% of their mean size (HSE06 by 0.31 eV and PBEsol by 0.29 eV), and by 1.1 at most, and had the right sign in 14 of the 14 of 0.2 eV or more. It missed 4 distances between lines of unlike elements by 0.34 eV on average, or 0.16% (HSE06 by 0.26 eV and PBEsol by 0.53 eV), and by 0.5 at most. That met our own marks. It had no case like this one, with such a species on this sort of substrate, so these values' errors may be larger. On the molecules by which we chose the PAW files, r²SCAN's shifts differed on average from those of all-electron PySCF, whose whole core relaxes, by 0.03 eV for O (2%; 8 molecules; 0.05 eV in the final-state part alone), 0.05 eV for C (1%; 10 molecules; 0.03 eV in the final-state part alone) and 0.18 eV for Si (7%; 6 molecules; 0.11 eV in the final-state part alone). In tests on a few insulators and semiconductors, a line moved by 0.03 eV on average and 0.16 at most with the holes twice as far apart, at the same coverage (21 holes, in PBEsol); by 0.03 eV on average and 0.10 at most with a thicker slab (9 holes, in PBEsol); by 0.01 eV on average and 0.08 at most with a finer k-mesh (15 holes, in PBEsol); by 0.03 eV on average and 0.13 at most with a cutoff of 600 eV and exact projectors (9 holes, in r²SCAN). Between our thin slabs of one compound, the distance of the substrate's own lines from each other varies by up to about 0.4 eV (0.7 in SrTiO₃). No shift of a surface species from a free molecule was checked against measurements, and such a one also has the error of the face's vacuum level. The lines are for this coverage, and include the field of the species in the other cells. In three PBEsol tests outside metals, a quarter of the coverage moved a line by 0.14 to 0.37 eV, or 14 to 27% of the species' change to the vacuum level. A line also depends on its structure: bonds 0.02 Å shorter moved one molecule's Hf 4f by 0.22 eV.", "substrate": {"about": "Its own lines are of a hole on one atom near the clean slab's middle, which is only 5 Å under its outermost atoms, moved by their initial-state shifts to the mean of that element's atoms there.", "binding_energy_eV": {"Si 2p3/2": {"r²SCAN": 108.86, "HSE06": 108.91, "PBEsol": 108.59}, "O 1s": {"r²SCAN": 538.2, "HSE06": 538.17, "PBEsol": 538.16}}, "standard_deviation_of_those_atoms'_levels_in_r²SCAN_eV": {"Si": 0.18, "O": 0.16}, "electronic_permittivity_in_the_slab's_middle_in_r²SCAN": 2.3, "change_of_the_vacuum_level_from_the_clean_face's_in_r²SCAN_eV": 0.22}, "lines": [{"line": "O 1s", "atom": "O1", "which_is": "O in HCOOH (which has no bond to the surface), bonded to H and C", "atoms_like_it_with_itself": 1, "bond_lengths_ang": {"H": [0.99], "C": [1.31]}, "hydrogen_bonds": ["donated to O, 1.77 Å from the H"], "height_over_the_clean_face's_outermost_heavy_atom_ang": -0.7, "binding_energy_eV": {"r²SCAN": 540.07, "HSE06": 540.07, "PBEsol": 540.01}, "shifts": [{"from": "the substrate's own line", "eV": {"r²SCAN": 1.86, "HSE06": 1.9, "PBEsol": 1.84}, "initial-state_part_in_r²SCAN_eV": 1.33, "final-state_part_in_r²SCAN_eV": 0.53}, {"from": "free HCOOH's O bonded to H and C", "eV": {"r²SCAN": -0.69, "HSE06": -0.68, "PBEsol": -0.76}, "initial-state_part_in_r²SCAN_eV": 0.46, "final-state_part_in_r²SCAN_eV": -1.15}], "in_r²SCAN": {"bader_charge_without_and_with_the_hole_e": [-1.23, -0.73], "species'_gain_of_bader_electrons_with_the_hole": 0.11, "correction_for_the_hole's_images_already_included_eV": 2.28}}, {"line": "C 1s", "atom": "C2", "which_is": "C in HCOOH (which has no bond to the surface), bonded to H and 2 O", "atoms_like_it_with_itself": 1, "bond_lengths_ang": {"H": [1.1], "O": [1.22, 1.31]}, "height_over_the_clean_face's_outermost_heavy_atom_ang": -0.6, "doubt": "Its energy was slow to settle, probably as electrons drifted into a level that the hole pulls down. So every functional's value may include some or all of that transfer, and a measured line may be split, or lie higher. ", "binding_energy_eV": {"r²SCAN": 295.55, "HSE06": 295.8, "PBEsol": 295.33}, "shifts": [{"from": "free HCOOH's C bonded to H and 2 O", "eV": {"r²SCAN": -0.18, "HSE06": -0.12, "PBEsol": -0.25}, "initial-state_part_in_r²SCAN_eV": 0.94, "final-state_part_in_r²SCAN_eV": -1.12}], "in_r²SCAN": {"bader_charge_without_and_with_the_hole_e": [1.64, 0.56], "species'_gain_of_bader_electrons_with_the_hole": 0.15, "correction_for_the_hole's_images_already_included_eV": 2.28}}, {"line": "O 1s", "atom": "O3", "which_is": "O in HCOOH (which has no bond to the surface), bonded to C", "atoms_like_it_with_itself": 1, "bond_lengths_ang": {"C": [1.22]}, "hydrogen_bonds": ["accepted from O, 2.08 Å from the H", "accepted from O, 1.72 Å from the H"], "height_over_the_clean_face's_outermost_heavy_atom_ang": -0.2, "binding_energy_eV": {"r²SCAN": 538.8, "HSE06": 538.78, "PBEsol": 538.83}, "shifts": [{"from": "the substrate's own line", "eV": {"r²SCAN": 0.6, "HSE06": 0.61, "PBEsol": 0.67}, "initial-state_part_in_r²SCAN_eV": 0.29, "final-state_part_in_r²SCAN_eV": 0.31}, {"from": "free HCOOH's O bonded to C", "eV": {"r²SCAN": -0.07, "HSE06": -0.09, "PBEsol": -0.13}, "initial-state_part_in_r²SCAN_eV": 1.03, "final-state_part_in_r²SCAN_eV": -1.1}], "in_r²SCAN": {"bader_charge_without_and_with_the_hole_e": [-1.23, -0.68], "species'_gain_of_bader_electrons_with_the_hole": 0.11, "correction_for_the_hole's_images_already_included_eV": 2.3}}], "agreement_of_the_functionals": {"shifts_whose_sign_they_agree_on": 4, "shifts_whose_sign_they_disagree_on": 0, "other_shifts_within_0.1_eV_of_zero_in_one_or_more": 1, "their_mean_span": "0.08 eV, or 11% of the shifts' mean size"}, "clean_face's_top_atoms'_binding_energies_in_r²SCAN_eV": ["O bonded to H and Si, 0.0 Å deep: 537.80", "O bonded to H and Si, 0.4 Å deep: 538.92", "O bonded to 2 Si, 2.8 Å deep: 538.15"], "structure": {"about": "In Å, with z along the outward normal. The atoms with lines are numbered, and the rest of the species and the slab's nearest atoms follow.", "cell_ang": [[12.048, 0.0, 0.0], [-0.184, 12.041, 0.0], [0.0, 0.0, 21.0]], "atoms": ["O1 0.00 0.00 0.00", "C2 -0.15 1.29 0.14", "O3 -1.19 1.83 0.49", "H -0.88 -0.44 0.16", "H 0.76 1.85 -0.09", "H -2.07 3.31 0.46", "O -2.63 -0.58 0.33", "H -2.60 0.31 0.72", "O -2.77 3.99 0.41", "Si -3.58 -0.69 -1.00", "O 1.15 -1.79 -2.20", "O -0.13 3.20 -2.78", "O 0.13 0.56 -3.22", "O -3.15 0.45 -2.05", "O -1.30 -1.61 -3.06", "O -3.31 -2.20 -1.57", "Si 0.19 -1.08 -3.30"]}, "run_times": ["the ground state of a slab in VASP, in PBEsol and then r²SCAN and then HSE06, with its answer to a field (106 atoms): 729 s on 16 vCPUs (AMD EPYC).", "a core hole of a slab in VASP, in PBEsol and then r²SCAN and then HSE06, 3 runs (106 atoms): 409 to 621 s each on 16 vCPUs (AMD EPYC)."]}